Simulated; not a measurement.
{"formula": "La2WO6", "space_group": "Pmn2_1", "property": "point defect", "of": {"defect": "Nb on W's site", "site": ["W", "4b", 0.1682, 0.7299, 0.989]}, "method": {"name": "HSE06 supercell at one k-point, with the atoms held where r²SCAN left them after a search in PBEsol, and corrected for its size", "program": "VASP 6.6.1, with our DFT code for the band gap and the permittivities, and pydefect 0.10.1 for the correction", "known_error": "Only two deep acceptors' levels were checked, which were 0.06 and 0.13 eV deeper than measured; it binds localised holes less deeply than our study in r²SCAN, by up to 2 eV in the widest gaps."}, "notes": ["Where Nb has a partly filled d or f shell, its levels are less sure, since its structures and spins are r²SCAN's, and a hybrid too can misplace such a shell.", "This Nb has no valence electron left to give once the defect's charge is −1, so at +1 the further holes are on the host's atoms, some of which may have formed a new bond. Only the nearest neighbours are listed, so longer bonds may be left out.", "In such a compound of W, HSE06's gap may be too wide as well as too narrow, and the levels' depths err with it.", "The remaining notes are on the crystal's structure and ground state.", "A real form can lie above another if it is made at high pressure or temperature. DFT can also misrank two forms, as r²SCAN puts rutile above anatase, and hcp Co above bcc.", "In a wide-gap oxide of Ti, V, Nb, Ta, Mo or W, the gap in r²SCAN is typically 0 to 15% below the measured edge of absorption, by our tests."], "caution": "Some of these results are doubtful; see the notes after them.", "structure": {"cell": {"a": 16.578, "b": 8.89, "c": 5.529}, "sites": [["La", "2a", 0, 0.0371, 0], ["La", "2a", 0, 0.7106, 0.4158], ["La", "4b", 0.1598, 0.0059, 0.5065], ["La", "4b", 0.1811, 0.3411, 0.0371], ["W", "2a", 0, 0.2492, 0.5205], ["W", "4b", 0.1682, 0.7299, 0.989], ["O", "2a", 0, 0.0077, 0.5414], ["O", "2a", 0, 0.4482, 0.5373], ["O", "4b", 0.0794, 0.2117, 0.2743], ["O", "4b", 0.0837, 0.2139, 0.7565], ["O", "4b", 0.0957, 0.874, 0.17], ["O", "4b", 0.0996, 0.7709, 0.7283], ["O", "4b", 0.1108, 0.5828, 0.1494], ["O", "4b", 0.2296, 0.572, 0.8593], ["O", "4b", 0.2416, 0.798, 0.231], ["O", "4b", 0.2449, 0.8608, 0.7701]], "relaxed_in": "r²SCAN", "starting_structure": "a measured one from the Crystallography Open Database"}, "values": {"host_band_gap_eV": 4.34, "stable_charges": null, "transition_levels": [{"charges": "+1/-1", "above_valence_band_eV": null, "below_conduction_band_eV": null}]}, "ground_state": {"method": "r²SCAN", "program": "our DFT code", "energy_above_hull_meV_per_atom": 7, "magnetic_order": "none"}, "notes_on_the_results": {"notes": ["Charges from +3 to −1 were calculated, in a supercell of 108 atoms whose images lie 10.5 Å apart. There, at one mean-value k-point, away from Γ, VASP relaxed 14 defect structures with PBEsol, and then, with r²SCAN, the best at each charge that the defect held. A relaxation stops, often at its first step in the second functional, once it is predicted to gain under 4 meV more in the first or 8 meV in the second, and that gain is counted. One that runs out of steps may have up to 50 meV left. The size correction (after Kumagai and Oba) uses a static permittivity of 18 to 25 by axis. Of two sites it is on the one that is lowest at a charge of −1, by 0.09 eV in PBEsol. Its other charges were started only there, and on another site its levels may differ.", "VASP then ran HSE06 on three of the defect's structures and on the perfect cell, with the atoms held. Those are the states that were stable in r²SCAN or might become so, and the hybrid hasn't tested any other charge. The valence-band top is the perfect cell's highest level, moved by r²SCAN's step from its k-point to the true top, and the gap of 4.3 eV is HSE06's by our DFT code. These values leave out spin–orbit coupling, which narrows the ground state's gap by 0.04 eV.", "The study in r²SCAN has these doubts. A hole traps itself beside it by 0.91 eV, and in the perfect crystal by 0.93 eV, so the defect hardly binds it, and the energy and levels at a charge of 0 aren't counted. The hybrid ran only on its structures, so a level beside a charge of 0 isn't settled here either.", "As the Fermi level rises through the gap, the defect's charge seems to go from +1 to −1. (+1/−1) isn't settled, and came out 0.99 eV above the valence-band top and 3.35 eV below the conduction-band bottom. It takes more than one electron at once (negative U), and there the charge 0 lies 0.27 eV higher.", "Counting from the valence-band top, the study from r²SCAN's energies, in the same gap, has (+1/0) unsettled at 0.78 eV; (0/−1) at 0.91 eV. That study's energy at a charge of 0 isn't plain r²SCAN's, whose self-interaction tends to spread a carrier. The trapped hole's energy is taken from its orbital, as calculated in the same structure without that carrier. Not all of that study's levels are settled.", "At a charge of −1, it has 6 O at 1.92 to 2.20 Å, where W had 6 O at 1.84 to 2.11 Å. At a charge of +1, it has 6 O at 1.94 to 2.04 Å, where W had 6 O at 1.84 to 2.11 Å, and lies 0.3 Å off the site, and 2 O atoms have moved 0.6 to 0.8 Å off their sites.", "At a charge of +1, HSE06 leaves a force of 0.8 eV/Å, net of any in the perfect cell, on an atom, so that state might gain up to some tenths of an eV by relaxing. With self-interaction taken out, the study in r²SCAN traps a hole 0.91 eV from the valence-band top, at a charge of 0. Methods can differ by half an eV or more on such a carrier, even on one structure.", "The remaining notes are on the crystal's structure and ground state.", "The crystal lies 7 meV per atom above another structure of this formula, one from the Materials Project in space group P2_12_12_1."]}, "run_times": {"this_property": ["Our DFT code, r²SCAN single point (54 atoms, 12 k-points): 43 s on 4 vCPUs (AMD EPYC).", "Our DFT code, HSE06 single point with band energies (54 atoms, 8 k-points, bands at 2 k-points): 6.3 min on 32 vCPUs (AMD EPYC).", "Our DFT code, r²SCAN single point with band energies (54 atoms, 30 k-points, bands at 4 k-points): 30 s on 16 vCPUs (AMD EPYC).", "Our DFT code, r²SCAN DFPT Γ-point phonons, permittivity and Born charges with their ground state (54 atoms, 12 k-points, further k-points of its own for the field's response): 8.0 min on 16 vCPUs (AMD EPYC).", "pydefect, finite-size charge corrections, 28 runs: 2 to 7 s each on 4 vCPUs (AMD EPYC), summing to 90 s.", "Its runs, timed or not, include those on the perfect crystal, and the semilocal search for the defect's structures."]}}